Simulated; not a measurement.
{"formula": "C12H24CuN10O8", "space_group": "P-1", "property": "electric field gradients and quadrupole couplings", "method": {"name": "r²SCAN+rVV10", "program": "dft", "known_error": "In our tests on 74 crystals, none a known magnet or with a U, 83 quadrupole couplings lay typically 10% from the measured ones, but small ones can be far off, and in four salts with nearly degenerate d orbitals Fe's Mössbauer splittings were mostly 1.6 to 3 times too large."}, "notes": ["The gradients are for atoms at rest. Vzz is the tensor's principal value of largest size. A coupling is the size of eQVzz/h, for the isotope's tabulated quadrupole moment Q (Stone, IAEA, INDC(NDS)-0833, 2021). A site's number counts its element's sites in the structure's order.", "The gradients are those of the magnetic state, whose order, uneven filling of the orbitals or slight distortion can give a site a gradient or an asymmetry that the structure's symmetry forbids. Where it makes a site's atoms differ, the largest is given. An NQR line leaves out the hyperfine field of that order, which would split it.", "Our tests had no ²H, and no ¹⁴N in a molecule. Where water or a CH₃, NH₃ or NH₄ group turns, a measured coupling is an average, and can be far smaller.", "The remaining notes are on the crystal's structure and ground state.", "r²SCAN binds monovalent Cu in oxides too weakly against divalent Cu and the metal, by about 0.1 eV for each Cu atom in our test against measurement. So it makes Cu₂O unstable against CuO and Cu, though the real one is stable.", "Without a U, the gap in r²SCAN+rVV10 of a compound with moments on an open d shell can be several times too narrow.", "r²SCAN+rVV10 can choose the wrong magnetic order, or give one to a crystal that really has none."], "caution": "Some of these results are doubtful; see the notes after them.", "structure": {"cell": {"a": 6.673, "b": 8.021, "c": 9.621, "alpha": 83.65, "beta": 81.84, "gamma": 71.45}, "sites": [["Cu", "1a", 0, 0, 0], ["C", "2i", 0.1092, 0.9049, 0.7055], ["C", "2i", 0.1317, 0.6677, 0.8684], ["C", "2i", 0.1619, 0.7972, 0.5947], ["C", "2i", 0.184, 0.5515, 0.7637], ["C", "2i", 0.1985, 0.616, 0.6232], ["C", "2i", 0.2507, 0.4963, 0.5112], ["O", "2i", 0.2072, 0.1212, 0.9225], ["O", "2i", 0.2634, 0.7943, 0.1422], ["O", "2i", 0.3661, 0.319, 0.0346], ["O", "2i", 0.4792, 0.9459, 0.2839], ["N", "2i", 0.0925, 0.842, 0.8405], ["N", "2i", 0.2494, 0.5446, 0.3733], ["N", "2i", 0.3062, 0.3201, 0.533], ["N", "2i", 0.3058, 0.3945, 0.3108], ["N", "2i", 0.3391, 0.2611, 0.4057], ["H", "2i", 0.0796, 0.0461, 0.6878], ["H", "2i", 0.1209, 0.6209, 0.9782], ["H", "2i", 0.1769, 0.8533, 0.4875], ["H", "2i", 0.2104, 0.4126, 0.7923], ["H", "2i", 0.2387, 0.7098, 0.2195], ["H", "2i", 0.2632, 0.1892, 0.9809], ["H", "2i", 0.3258, 0.0696, 0.8503], ["H", "2i", 0.3291, 0.8643, 0.1878], ["H", "2i", 0.3591, 0.3465, 0.1328], ["H", "2i", 0.4262, 0.0551, 0.3351], ["H", "2i", 0.4427, 0.1494, 0.6511], ["H", "2i", 0.4883, 0.7053, 0.0117]], "relaxed_in": "r²SCAN+rVV10", "starting_structure": "a measured one from the Crystallography Open Database"}, "values": {"sites": {"Cu": {"Vzz_1e21_V_per_m2": -15.1, "asymmetry": 0.1, "Vzz_axis": "at 87° to its shortest bond (to O)", "isotope": "63Cu", "quadrupole_coupling_size_MHz": 80.5, "highest_NQR_line_MHz": 40.3}, "C1": {"Vzz_1e21_V_per_m2": 2.86, "asymmetry": 0.91}, "C2": {"Vzz_1e21_V_per_m2": 3.17, "asymmetry": 0.9}, "C3": {"Vzz_1e21_V_per_m2": 2.72, "asymmetry": 0.08}, "C4": {"Vzz_1e21_V_per_m2": 3.05, "asymmetry": 0.15}, "C5": {"Vzz_1e21_V_per_m2": 3.27, "asymmetry": 0.44}, "C6": {"Vzz_1e21_V_per_m2": -1.41, "asymmetry": 0.67}, "O1": {"Vzz_1e21_V_per_m2": -12.8, "asymmetry": 0.48, "isotope": "17O", "quadrupole_coupling_size_MHz": 7.92, "highest_NQR_line_MHz": 2.28}, "O2": {"Vzz_1e21_V_per_m2": -12.6, "asymmetry": 0.8, "isotope": "17O", "quadrupole_coupling_size_MHz": 7.82, "highest_NQR_line_MHz": 2.14}, "O3": {"Vzz_1e21_V_per_m2": -12.9, "asymmetry": 0.82, "isotope": "17O", "quadrupole_coupling_size_MHz": 7.96, "highest_NQR_line_MHz": 2.17}, "O4": {"Vzz_1e21_V_per_m2": -11.4, "asymmetry": 0.86, "isotope": "17O", "quadrupole_coupling_size_MHz": 7.05, "highest_NQR_line_MHz": 1.91}, "N1": {"Vzz_1e21_V_per_m2": -5.76, "asymmetry": 0.09, "isotope": "14N", "quadrupole_coupling_size_MHz": 2.85, "highest_NQR_line_MHz": 2.2}, "N2": {"Vzz_1e21_V_per_m2": -8.03, "asymmetry": 0.43, "isotope": "14N", "quadrupole_coupling_size_MHz": 3.97, "highest_NQR_line_MHz": 3.4}, "N3": {"Vzz_1e21_V_per_m2": -7.82, "asymmetry": 0.47, "isotope": "14N", "quadrupole_coupling_size_MHz": 3.86, "highest_NQR_line_MHz": 3.35}, "N4": {"Vzz_1e21_V_per_m2": -8.33, "asymmetry": 0.58, "isotope": "14N", "quadrupole_coupling_size_MHz": 4.12, "highest_NQR_line_MHz": 3.68}, "N5": {"Vzz_1e21_V_per_m2": -8.13, "asymmetry": 0.59, "isotope": "14N", "quadrupole_coupling_size_MHz": 4.02, "highest_NQR_line_MHz": 3.61}, "H1": {"Vzz_1e21_V_per_m2": 2.78, "asymmetry": 0.07, "isotope": "2H", "quadrupole_coupling_size_MHz": 0.192, "highest_NQR_line_MHz": 0.148}, "H2": {"Vzz_1e21_V_per_m2": 2.81, "asymmetry": 0.07, "isotope": "2H", "quadrupole_coupling_size_MHz": 0.194, "highest_NQR_line_MHz": 0.149}, "H3": {"Vzz_1e21_V_per_m2": 2.86, "asymmetry": 0.06, "isotope": "2H", "quadrupole_coupling_size_MHz": 0.197, "highest_NQR_line_MHz": 0.151}, "H4": {"Vzz_1e21_V_per_m2": 2.84, "asymmetry": 0.05, "isotope": "2H", "quadrupole_coupling_size_MHz": 0.196, "highest_NQR_line_MHz": 0.15}, "H5": {"Vzz_1e21_V_per_m2": 3.41, "asymmetry": 0.11, "isotope": "2H", "quadrupole_coupling_size_MHz": 0.236, "highest_NQR_line_MHz": 0.183}, "H6": {"Vzz_1e21_V_per_m2": 2.49, "asymmetry": 0.2, "isotope": "2H", "quadrupole_coupling_size_MHz": 0.172, "highest_NQR_line_MHz": 0.138}, "H7": {"Vzz_1e21_V_per_m2": 3.01, "asymmetry": 0.15, "isotope": "2H", "quadrupole_coupling_size_MHz": 0.208, "highest_NQR_line_MHz": 0.164}, "H8": {"Vzz_1e21_V_per_m2": 3.32, "asymmetry": 0.11, "isotope": "2H", "quadrupole_coupling_size_MHz": 0.229, "highest_NQR_line_MHz": 0.178}, "H9": {"Vzz_1e21_V_per_m2": 3.15, "asymmetry": 0.12, "isotope": "2H", "quadrupole_coupling_size_MHz": 0.218, "highest_NQR_line_MHz": 0.17}, "H10": {"Vzz_1e21_V_per_m2": 2.95, "asymmetry": 0.13, "isotope": "2H", "quadrupole_coupling_size_MHz": 0.204, "highest_NQR_line_MHz": 0.16}, "H11": {"Vzz_1e21_V_per_m2": 3.03, "asymmetry": 0.13, "isotope": "2H", "quadrupole_coupling_size_MHz": 0.209, "highest_NQR_line_MHz": 0.164}, "H12": {"Vzz_1e21_V_per_m2": 3.54, "asymmetry": 0.12, "isotope": "2H", "quadrupole_coupling_size_MHz": 0.245, "highest_NQR_line_MHz": 0.191}}}, "ground_state": {"method": "r²SCAN+rVV10", "program": "dft", "energy_above_hull_meV_per_atom": 197, "magnetic_order": "ferromagnetic", "kind_of_order_is_decided_in_this_method": false}, "notes_on_the_results": {"notes": ["By Löwdin's projections, Cu's d orbitals hold 9.28 electrons, and dxy + dx²−y² − (dxz + dyz)/2 − dz² is −0.64, with z along the axis of Vzz. These counts move charge from anions to cations, so they compare only between sites with like neighbours, and to about 0.03 electron. A positive imbalance makes Vzz more positive, but uneven p orbitals, which aren't counted, often outweigh it.", "Where the asymmetry is near 1, Vzz's sign and axis say little.", "The remaining notes are on the crystal's structure and ground state.", "Its volume ends 6% smaller than in the measured structure from which it began. The calculation leaves out thermal and zero-point expansion.", "The magnetic order is undecided, since the lowest states are too close to rank with confidence."]}, "run_times": {"this_property": ["r²SCAN+rVV10 single point with electric field gradients (55 atoms, 96 k-points, spin-polarised): 84 s on 16 vCPUs (AMD EPYC).", "r²SCAN+rVV10 single point (55 atoms, 96 k-points, spin-polarised): 88 s on 16 vCPUs (AMD EPYC).", "Together these used 46 vCPU-minutes."]}}